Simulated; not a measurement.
{"title": "On MgF₂(110), one Mg atom takes 1 PMe₃", "sort": "ligand addition", "process": "A model of a step in thermal atomic layer etching. Materials and reagents are varied systematically, so this pair needn't be a known or workable etch.", "surface": "MgF₂(110). The reacting atom is one of the top Mg atoms, chosen for its low coordination. It starts with 5 F as neighbours, of which no F is terminal.", "notation": "Each energy is that of its equation's right side less the left, so it's negative where energy is released. What isn't in square brackets is a gas. PMe₃ is trimethylphosphine.", "series": [{"series": "On fluorides and fluorinated surfaces, a metal atom takes 1 PMe₃", "what_changes": "the surface", "here": "MgF₂(110)"}, {"series": "On the (110) face of a rutile difluoride, a metal atom takes 1 PMe₃", "what_changes": "the compound", "here": "MgF₂"}, {"series": "On MgF₂(110), one Mg atom takes 1 of a neutral base", "what_changes": "the ligand", "here": "PMe₃"}, {"series": "On MgF₂(110), one Mg atom takes one PMe₃ after another", "what_changes": "their number", "here": 1}], "method": {"slab": "The slab was cut from the crystal, at r²SCAN+rVV10's lattice, as a stoichiometric and nonpolar one whose ending the learned potential PET-MAD chose. Both its sides were relaxed in r²SCAN+rVV10 before its lowest atoms were held. For this record DFT relaxed all but the 40 held atoms of the slab's 144 (Mg₄₈F₉₆), in a periodic cell of 13.02 by 13.78 Å at 62° (1.58 nm²) that is 30 Å high.", "dft": "Plane-wave PAW DFT in our DFT code, with a cutoff of 570 eV (around which the plane waves fade out), the Γ point alone, Gaussian smearing of 0.02 eV and a dipole correction. Each gas is one molecule in a box, at the same cutoff. Structures were converged on r²SCAN+rVV10's own forces, to 0.03 eV/Å unless a doubt says otherwise, by our optimiser, in which a learned potential only chooses the next point. Each energy is then a single point with a search for lower electronic states, magnetic ones included. The values in HSE06-D3(BJ), rev-vdW-DF2, RPBE and ωB97M-V are such single points on r²SCAN+rVV10's structures, and not those methods' own minima or saddles. RPBE has no dispersion term, so can put a state that dispersion binds, as it does a large adsorbed molecule, far too high.", "search": "Each changed surface was searched with the potential PET-MAD-S 1.6, learned from r²SCAN without spin, with D3(BJ) added, in 144 to 528 relaxations from random starts, short hot dynamics, ligands placed anew and hops of anions. Only forms in which every ligand is whole and bonded to the reacting atom, and no other metal atom has moved by over 1.6 Å, were counted. Those counts include a deeper search, from new starts and with more moves of anions, for the surface without its Mg atom and 2 F. The vacancy was also searched without the limit on moves. Molecules' shapes and spins were searched with the learned potential OrbMol-v2. DFT relaxed the lowest one or few of each, and its own lowest is given. A lower form may exist.", "crystal": "The bulk crystal is MgF₂ in the space group P4_2/mnm, relaxed in r²SCAN+rVV10, with a 5×5×7 mesh of k-points."}, "known_errors": ["This sort of step hasn't been checked against measurements on surfaces.", "A search with twice the effort and another seed led DFT to a form of one of the changed surfaces over 0.1 eV lower in 11 of 46 repeated cases (by up to 1.33 eV). Those repeats were made without any deeper search. On halides, slabs with 1.5 to 2.1 times the atoms changed 12 cases' energies by 0.076 eV on average (2.1% of their mean size), and by at most 0.22. VASP, on the same structures and where it found the same total moments, changed 26 cases' energies by 0.035 eV on average (1.3% of their mean size), and by at most 0.18. A finer k-mesh changed 24 cases' energies by 0.007 eV on average (0.2% of their mean size), and by at most 0.08.", "With two or more ligands on the atom, one search alone can miss a far lower form. ", "Molecules and crystals passed our check of the changes between like cases, against measured or tabulated enthalpies, which include the vibrations that these energies lack. r²SCAN+rVV10's mean errors, with their shares of the enthalpies' mean size, were 0.17 eV (5%) for 19 sublimations of halides, 0.10 eV (9%) for 13 gaseous dimers and adducts, 0.31 eV (33%) for 9 gas reactions that each exchange two to four F for Cl (half of it from InF₃ alone) and 0.33 eV (35%) for 4 reactions that form gaseous acetylacetonates. In the first two groups its values mostly lie above the enthalpies. On r²SCAN+rVV10's structures the four shares were 4, 8, 50 and 52% in HSE06-D3(BJ); 11, 10, 39 and 46% in rev-vdW-DF2; 43, 42, 41 and 53% in RPBE; 4, 5, 35 and 24% in ωB97M-V.", "Energies are electronic ones, extrapolated to no smearing, with no zero-point, thermal or entropy terms and no spin–orbit coupling. They hold for this slab and coverage, and the slab's size wasn't varied for this case.", "These are differences between minima. No barrier was calculated, nor any decomposition of the ligands, and each gas is the one written molecule, though some would condense or form larger ones."], "values": [{"quantity": "energy to take up the last ligand", "definition": "[the starting surface] + PMe₃ → [the surface with 1 PMe₃ on its Mg atom]", "eV": {"r²SCAN+rVV10": -1.42, "HSE06-D3(BJ)": -1.51, "rev-vdW-DF2": -1.24, "RPBE": -0.44, "ωB97M-V": -1.36}, "agreement": "The 4 methods with dispersion agree on the sign, and span 0.27 eV, or 19% of r²SCAN+rVV10's value. RPBE, without dispersion, has the same sign as r²SCAN+rVV10."}, {"quantity": "energy for the atom to leave with its ligands", "definition": "[the surface with 1 PMe₃ on its Mg atom] → [the surface without its Mg atom and 2 F] + MgF₂(PMe₃)", "eV": {"r²SCAN+rVV10": 6.5, "HSE06-D3(BJ)": 6.34, "rev-vdW-DF2": 5.67, "RPBE": 3.97, "ωB97M-V": 6.3}, "agreement": "The 4 methods with dispersion agree on the sign, and span 0.83 eV, or 13% of r²SCAN+rVV10's value. RPBE, without dispersion, has the same sign as r²SCAN+rVV10."}, {"quantity": "energy for the atom to leave as its plain halide", "definition": "[the starting surface] → [the surface without its Mg atom and 2 F] + MgF₂", "eV": {"r²SCAN+rVV10": 6.21, "HSE06-D3(BJ)": 5.95, "rev-vdW-DF2": 5.42, "RPBE": 4.37, "ωB97M-V": 5.95}, "agreement": "The 4 methods with dispersion agree on the sign, and span 0.79 eV, or 13% of r²SCAN+rVV10's value. RPBE, without dispersion, has the same sign as r²SCAN+rVV10."}, {"quantity": "energy of the whole removal from this site", "definition": "[the starting surface] + PMe₃ → [the surface without its Mg atom and 2 F] + MgF₂(PMe₃)", "eV": {"r²SCAN+rVV10": 5.09, "HSE06-D3(BJ)": 4.83, "rev-vdW-DF2": 4.44, "RPBE": 3.53, "ωB97M-V": 4.94}, "agreement": "The 4 methods with dispersion agree on the sign, and span 0.65 eV, or 13% of r²SCAN+rVV10's value. RPBE, without dispersion, has the same sign as r²SCAN+rVV10."}, {"quantity": "energy of the vacancy's healing", "definition": "[the surface without its Mg atom and 2 F] → [the surface without its Mg atom and 2 F, with its other metal atoms free to change sites]", "eV": {"HSE06-D3(BJ)": -0.99, "rev-vdW-DF2": -1.0, "RPBE": -0.99, "ωB97M-V": -1.03}}, {"quantity": "energy of the whole removal from the bulk crystal", "definition": "[one Mg atom's share of the bulk crystal] + PMe₃ → MgF₂(PMe₃)", "eV": {"r²SCAN+rVV10": 3.25, "HSE06-D3(BJ)": 3.11, "rev-vdW-DF2": 2.83, "RPBE": 2.2, "ωB97M-V": 3.17}, "agreement": "The 4 methods with dispersion agree on the sign, and span 0.42 eV, or 13% of r²SCAN+rVV10's value. RPBE, without dispersion, has the same sign as r²SCAN+rVV10."}], "notes": ["The energies of leaving and removal are to the vacancy at the atom's own site. Adding the energy of healing gives them once its neighbours have moved."], "states": {"about": "All of these are r²SCAN+rVV10's, unless a key names another method. An atom's number is its place in the cell, and a bonded neighbour is any atom within about 1.3 times the sum of the covalent radii. A slab's gap and edges are those of the whole thin slab at its k-points, surface states and underside included, so they aren't the material's own. Where a molecule has no bound empty level, its LUMO is a state of its box. The dipole is the whole cell's, and is positive where its positive end is on top. Numbers differ from state to state. Positions are those of the reacting atom, its ligands and their bonded neighbours, or of the atoms around a vacancy, with the vacuum along +z.", "each": [{"state": "the starting surface", "formula": "Mg₄₈F₉₆", "bonded_neighbours_Å": {"Mg47": "F111 1.91, F96 1.96, F128 1.96, F121 1.96, F118 1.96"}, "bonds_that_tie_it_to_the_surface_Å": {"Mg47": [1.91, 1.96, 1.96, 1.96, 1.96]}, "bader_charges_e": {"Mg47": 1.8}, "gap_eV": {"r²SCAN+rVV10": 6.8, "HSE06-D3(BJ)": 8.13}, "band_edges_from_the_vacuum_eV": {"r²SCAN+rVV10": {"highest_filled": -9.19, "lowest_empty": -2.39}, "HSE06-D3(BJ)": {"highest_filled": -10.33, "lowest_empty": -2.2}}, "dipole_e_Å": 0.01, "positions_Å": "Mg47 3.25 3.04 13.72; F96 2.03 4.55 13.90; F111 3.25 3.04 11.81; F118 4.48 1.52 13.90; F121 4.49 4.55 13.90; F128 2.03 1.52 13.91"}, {"state": "the surface with 1 PMe₃ on its Mg atom", "formula": "Mg₄₈PC₃H₉F₉₆", "bonded_neighbours_Å": {"Mg47": "F121 2.00, F96 2.00, F118 2.00, F128 2.00, F111 2.01, P145 2.67"}, "bonds_that_tie_it_to_the_surface_Å": {"Mg47": [2.0, 2.0, 2.0, 2.0, 2.01]}, "ligands'_bonds_to_metal_atoms_Å": ["PMe₃: P145–Mg47 2.67"], "rise_from_its_starting_place_Å": 0.15, "bader_charges_e": {"Mg47": 1.77, "P145": 1.57, "sum over the ligands": 0.07}, "gap_eV": {"r²SCAN+rVV10": 4.9, "HSE06-D3(BJ)": 5.64}, "band_edges_from_the_vacuum_eV": {"r²SCAN+rVV10": {"highest_filled": -6.55, "lowest_empty": -1.65}, "HSE06-D3(BJ)": {"highest_filled": -7.11, "lowest_empty": -1.47}}, "dipole_e_Å": 0.65, "positions_Å": "Mg47 3.26 3.04 13.87; F96 2.01 4.60 13.86; F111 3.26 3.05 11.87; F118 4.51 1.48 13.78; F121 4.50 4.60 13.86; F128 2.00 1.48 13.78; P145 3.26 2.57 16.51; C146 3.23 0.74 16.65; C147 4.69 3.03 17.54; C148 1.84 3.06 17.54; H149 4.14 0.33 16.19; H150 2.32 0.35 16.19; H151 3.23 0.42 17.69; H152 4.57 2.65 18.55; H153 4.79 4.11 17.56; H154 5.60 2.62 17.09; H155 1.94 2.67 18.55; H156 0.92 2.70 17.08; H157 1.78 4.15 17.58"}, {"state": "PMe₃", "formula": "PC₃H₉", "bader_charges_e": {"P1": 1.6}}, {"state": "the surface without its Mg atom and 2 F", "formula": "Mg₄₇F₉₄", "other_starts_relaxed_by_dft_lie_higher_by_eV": [0.09, 0.3], "bonded_neighbours_Å": {"F109": "Mg31 1.88, Mg29 1.89", "F94": "Mg47 1.87, Mg22 1.88", "F116": "Mg46 1.85, Mg34 1.88", "F125": "Mg20 1.86, Mg46 1.88", "Mg47": "F94 1.87, F131 1.89, F112 1.94, F97 2.03, F121 2.07", "Mg36": "F130 1.87, F131 1.88, F117 1.92, F119 2.04, F118 2.06", "Mg22": "F94 1.88, F127 1.89, F96 1.94, F126 1.98, F95 2.09", "Mg20": "F125 1.86, F133 1.90, F124 1.94, F126 1.99, F93 2.02"}, "gap_eV": {"r²SCAN+rVV10": 6.23, "HSE06-D3(BJ)": 7.53}, "dipole_e_Å": 0.28, "positions_Å": "Mg20 -0.02 1.34 13.72; Mg22 0.05 4.73 13.71; Mg36 6.48 4.38 13.76; Mg47 3.29 5.99 13.79; F94 1.91 4.73 13.98; F109 3.29 3.06 11.81; F116 4.62 1.34 13.96; F125 1.82 1.34 13.99"}, {"state": "MgF₂(PMe₃)", "formula": "MgPC₃H₉F₂", "bonded_neighbours_Å": {"Mg1": "F3 1.76, F2 1.78, P4 2.58"}, "bader_charges_e": {"Mg1": 1.74, "F2": -0.9, "F3": -0.9, "P4": 1.56}, "homo_lumo_gap_eV": {"r²SCAN+rVV10": 6.13, "HSE06-D3(BJ)": 6.69}, "positions_Å": "Mg1 7.30 9.78 7.74; F2 7.42 10.76 9.23; F3 6.46 9.42 6.23; P4 9.41 8.51 8.55; C5 10.67 9.78 8.90; C6 9.04 7.87 10.22; C7 10.34 7.16 7.76; H8 11.49 9.36 9.49; H9 10.20 10.59 9.45; H10 11.07 10.18 7.97; H11 9.95 7.56 10.73; H12 8.36 7.02 10.15; H13 8.55 8.66 10.79; H14 9.69 6.31 7.61; H15 10.71 7.49 6.79; H16 11.19 6.86 8.38"}, {"state": "MgF₂", "formula": "MgF₂", "bonded_neighbours_Å": {"Mg1": "F3 1.74, F2 1.74"}, "bader_charges_e": {"Mg1": 1.78, "F3": -0.89}}, {"state": "the surface without its Mg atom and 2 F, with its other metal atoms free to change sites", "formula": "Mg₄₇F₉₄", "bonded_neighbours_Å": {"Mg22": "F95 1.91, F110 1.92, F120 1.97, F117 1.98, F127 1.99", "F110": "Mg22 1.92, Mg29 1.98, Mg31 1.99", "F117": "Mg46 1.95, Mg22 1.98, Mg34 2.05", "F95": "Mg22 1.91, Mg47 1.91", "F127": "Mg46 1.99, Mg22 1.99, Mg20 2.01", "F120": "Mg22 1.97, Mg47 1.97, Mg36 1.98", "Mg20": "F94 1.87, F133 1.90, F126 1.96, F93 2.01, F127 2.01", "Mg24": "F97 1.87, F128 1.90, F100 1.96, F99 2.01, F98 2.01"}, "gap_eV": {"r²SCAN+rVV10": 6.66, "HSE06-D3(BJ)": 7.96}, "dipole_e_Å": 0.46}]}, "run_times": ["r²SCAN+rVV10 relaxation in our DFT code, with the learned potential PET-MAD choosing the steps, 6 runs (141 to 157 atoms): 34 to 308 s each on 16 vCPUs (AMD EPYC, Intel Xeon).", "r²SCAN+rVV10 single point in our DFT code, with a search for lower electronic states, 6 runs (141 to 157 atoms): 56 to 236 s each on 16 vCPUs (AMD EPYC, Intel Xeon).", "search for low forms with the learned potential PET-MAD and D3(BJ), 5 runs (141 to 157 atoms): 1,269 to 3,923 s each on 16 vCPUs (AMD EPYC, Intel Xeon).", "search for low forms with the learned potential PET-MAD and D3(BJ) (144 atoms): 3,133 s on 32 vCPUs (AMD EPYC).", "rev-vdW-DF2 single point in our DFT code, with a search for lower electronic states, 4 runs (141 to 157 atoms): 37 to 158 s each on 16 vCPUs (AMD EPYC, Intel Xeon).", "RPBE single point in our DFT code, with a search for lower electronic states, 4 runs (141 to 157 atoms): 31 to 84 s each on 16 vCPUs (AMD EPYC, Intel Xeon).", "HSE06-D3(BJ) single point in our DFT code, with a search for lower electronic states (144 atoms): 17 s on one H100.", "ωB97M-V single point in our DFT code, with a search for lower electronic states, 3 runs (141 to 144 atoms): 32 to 34 s each on one H200.", "HSE06-D3(BJ) single point in our DFT code, with a search for lower electronic states (157 atoms): 726 s on 16 vCPUs (Intel Xeon).", "ωB97M-V single point in our DFT code, with a search for lower electronic states (157 atoms): 1,479 s on 16 vCPUs (Intel Xeon).", "search for a molecule's low forms with the learned potential OrbMol-v2, 3 runs (3 to 16 atoms): 17 to 27 s each on 8 vCPUs (AMD EPYC, Intel Xeon).", "r²SCAN+rVV10 relaxation of a molecule in our DFT code, with the learned potential OrbMol-v2 choosing the steps, 3 runs (3 to 16 atoms): 17 to 52 s each on 16 vCPUs (AMD EPYC).", "r²SCAN+rVV10 single point of a molecule in our DFT code, with a search for lower electronic states, 3 runs (3 to 16 atoms): 31 to 272 s each on 8 vCPUs (AMD EPYC, Intel Xeon).", "rev-vdW-DF2 single point of a molecule in our DFT code, with a search for lower electronic states, 3 runs (3 to 16 atoms): 17 to 96 s each on 8 vCPUs (AMD EPYC, Intel Xeon).", "RPBE single point of a molecule in our DFT code, with a search for lower electronic states, 3 runs (3 to 16 atoms): 12 to 116 s each on 8 vCPUs (AMD EPYC, Intel Xeon).", "HSE06-D3(BJ) single point of a molecule in our DFT code, with a search for lower electronic states, 2 runs (3 to 13 atoms): 21 to 32 s each on 8 vCPUs (AMD EPYC).", "ωB97M-V single point of a molecule in our DFT code, with a search for lower electronic states, 2 runs (3 to 13 atoms): 62 to 83 s each on 8 vCPUs (AMD EPYC).", "HSE06-D3(BJ) single point in our DFT code, with a search for lower electronic states, 2 runs (141 atoms): 14 to 17 s each on one H200.", "HSE06-D3(BJ) single point of a molecule in our DFT code, with a search for lower electronic states (16 atoms): 55 s on 16 vCPUs (Intel Xeon 6975P-C).", "ωB97M-V single point of a molecule in our DFT code, with a search for lower electronic states (16 atoms): 521 s on 16 vCPUs (Intel Xeon).", "r²SCAN+rVV10 single point of the bulk crystal in our DFT code, with a search for lower electronic states (6 atoms): 4 s on 16 vCPUs (AMD EPYC).", "rev-vdW-DF2 single point of the bulk crystal in our DFT code, with a search for lower electronic states (6 atoms): 4 s on 16 vCPUs (AMD EPYC).", "RPBE single point of the bulk crystal in our DFT code, with a search for lower electronic states (6 atoms): 3 s on 16 vCPUs (AMD EPYC).", "HSE06-D3(BJ) single point of the bulk crystal in our DFT code, with a search for lower electronic states (6 atoms): 53 s on 16 vCPUs (AMD EPYC).", "ωB97M-V single point of the bulk crystal in our DFT code, with a search for lower electronic states (6 atoms): 18 s on one H200."]}